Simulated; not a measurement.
{"formula": "Y2MgIn2", "space_group": "P4/mbm", "property": "orbital make-up of the electronic states", "method": {"name": "r²SCAN, with Löwdin's projections of the states", "program": "our DFT code", "known_error": "In our tests on 61 crystals, our DFT code and VASP agreed within 0.05 eV on a centre and 1 point on a share nine times in ten, but another choice of orbitals often changes a share by 10 to 60% of itself, and typically moves a centre by 0.1 eV, or by 0.3 for an early metal's d and 0.7 for a metal's p."}, "notes": ["Our DFT code projects the states on free atoms' orbitals, made orthogonal by Löwdin's method, and our own script averages over energy, so counts and shares are approximate.", "A shell's centre is the mean energy of the middle 80% of its filled states, over all its element's atoms, and its marks are the means around their 10% and 90% points. Its count includes its share of the bonds, so a formally empty shell has one too.", "Energies are from the Fermi level, and states are counted down to −17 eV. A shell may have gaps between its marks, so its centre is a mean and needn't be a level. Weight in a distant band can pull a mark far out, and the centre too.", "Densities of states are of both spins, and are converged to about 5%, except beside narrow peaks and in dips. Those at the Fermi level are averaged over about 0.1 eV, so beside a steep edge they take in its tail.", "The rest of the states lies in shells that aren't named, such as most elements' outer s, or in no orbital, as between the atoms. Most metals' empty p shells aren't projected on, so their neighbours' counts and shares take in part of that weight.", "The d shell of Y is wide enough to take in part of the neighbours' states, so its weight in the filled states and at the Fermi level can be too high.", "These states are calculated without spin–orbit coupling, which would split In 5p."], "structure": {"cell": {"a": 7.66, "c": 4.581}, "sites": [["Y", "4g", 0.1687, 0.6687, 0], ["Mg", "2b", 0, 0, 0.5], ["In", "4h", 0.3664, 0.8664, 0.5]], "relaxed_in": "r²SCAN", "starting_structure": "a calculated one from the Alexandria database"}, "values": {"filled_shells": {"Y 4d": {"electrons_per_atom": 2.1, "centre_eV": -1.43, "lower_mark_eV": -5.0, "upper_mark_eV": -0.2}, "In 5s": {"electrons_per_atom": 1.2, "centre_eV": -5.69, "lower_mark_eV": -7.3, "upper_mark_eV": -2.7}, "In 5p": {"electrons_per_atom": 2.7, "centre_eV": -1.84, "lower_mark_eV": -4.7, "upper_mark_eV": -0.4}}, "states_at_the_fermi_level_per_eV_per_atom": 0.63, "mean_states_per_eV_per_atom_in_ranges_from_the_fermi_level": {"−1.5 to 0 eV": 0.78, "−0.3 to 0 eV": 0.7, "0 to 0.3 eV": 0.53, "0 to 1.5 eV": 0.5}, "shares_at_the_fermi_level_percent": {"Y 4d": 57, "In 5p": 32, "In 5s": 2, "the rest": 9}, "states_at_the_fermi_level_per_eV_per_atom_of_its_element": {"Y 4d": 0.9, "In 5s": 0.027, "In 5p": 0.51}}, "ground_state": {"method": "r²SCAN", "program": "our DFT code", "energy_above_hull_meV_per_atom": 33, "magnetic_order": "none"}, "notes_on_the_results": {"notes": ["Within 1.5 eV of the Fermi level the density of states, per eV and atom and averaged over about 0.1 eV, is highest (1.09) at −1.00 eV. It stays above half of that from −1.53 to +0.08 eV, which reaches beyond those 1.5 eV. Within 1.5 eV of the Fermi level it is lowest (0.38) at +1.20 eV."]}, "run_times": {"this_property": ["Our DFT code, r²SCAN single point with density of states (10 atoms, 200 k-points, 1,134-point k-mesh for the density of states): 20 s on 16 vCPUs (AMD EPYC)."]}}